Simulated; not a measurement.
{"property": "hyperfine couplings of a paramagnetic defect, as ESR and ENDOR would see them", "host": "4H-SiC", "formula": "SiC", "defect": "Al on a site of Si next to F on a site of C", "symbol": "Al_Si–F_C", "charge": 1, "spin_S": "1/2", "lies_on": "the hexagonal site of Si and the quasi-cubic site of C", "method": "Every coupling is calculated by DFT, and not measured, in the plane-wave PAW program VASP 6.6.1 (a patched build), with the tensors as in Szász, Hornos, Marsman and Gali (Phys. Rev. B 88, 075202). Each is under its method's name: the screened hybrid HSE06; DD-PBE0, an unscreened hybrid with a share of 1/ε∞ = 0.151 of exact exchange (with ε∞ from r²SCAN in our DFT code); the meta-GGA r²SCAN; or the GGA PBEsol. With less exact exchange a trapped carrier tends to spread further. The cell has 160 sites, on r²SCAN's lattice from our DFT code, with the Γ point alone, a cutoff of 400 eV and the PAW files Al_GW, C, F and Si_GW. The starting structure and the spin came from an earlier search over sites, shapes and spins, in r²SCAN and HSE06 in our DFT code. HSE06 relaxed it at that spin, aiming at forces under 0.05 eV/Å. Each method was then made self-consistent at that one structure and spin, from HSE06's orbitals. To show the one k-point's error, which is probably smaller in the hybrids, PBEsol was also run on a 2×2×2 Monkhorst–Pack mesh. The contact term includes VASP's perturbative term for the core's polarisation at C and F, which VASP finds with a GGA's potential in every method. It leaves out the frozen core's polarisation at Al and Si. The calculation is scalar-relativistic, with no spin–orbit coupling, and so has no g shift and no orbital term. It has no vibrations either. Nuclear spins, moments and abundances are from EasySpin's table, after Stone (IAEA INDC(NDS)-0658 and 0650).", "lab_check": "For nuclei other than transition-metal guests' own, the method passed its check against 73 measured couplings of 45 centres: HSE06's median error in a coupling's size was 7%, with 65 within 30%. DD-PBE0's was 7%, r²SCAN's 10% and PBEsol's 19%. HSE06's median error in 16 measured quadrupole couplings' sizes was 8%, and 58 of 71 centres had the point group of their source's model. Signs weren't checked, and many of the measured values were read from abstracts or from others' tables. Another 8 measured centres have no finished calculation.", "known_error": "In tests in HSE06 on a few centres, the largest coupling of the atom with the most spin changed by up to 7% in a cell twice as large (5 centres, in SiC, AlN, Si₃N₄ and HfO₂), by up to 3% with a higher cutoff and finer grids (9 centres), and by under 1% when relaxed further (10). In the first two of those tests, weaker couplings changed by up to 11% and 6%. All of those were at the Γ point. For five more centres in smaller cells of InGaZnO₄, In₂O₃ and ZnO, three of them at a mean-value point, the higher cutoff and finer grids changed none by over 4%. In narrower gaps the spin reaches further, and the errors are larger: for Se⁺ in Si, in PBEsol, 512 sites on a mesh changed the nearest Si's coupling by about 20%, and a weaker one by over a factor of two. Each PAW file was tested on a few small radicals or free ions, against all-electron X2C in PySCF in the same functional, with the coupling's operator by our own code. Each isotope below has VASP's error in a for the worst test with s-like spin, and for the worst with pure p or d spin, whose a comes from polarisation alone, where there was such a test. Those errors are percentages of the all-electron HSE06 value, and a positive one lies on the side away from zero. With p or d spin, much of r²SCAN's and PBEsol's difference from HSE06 in a is this error in the core's treatment, so b and the atoms' spins compare the functionals more fairly. The field gradients weren't tested in that way. Quadrupole couplings of B, Zn, Ga, Ge and In may be somewhat off. Searching 61 defects again, with three times the random moves, found a lower state at 7 of their 183 stable charges (4%).", "definitions": "Couplings are for H = S·A·I, with the state's whole spin S, and include the sign of the isotope's magnetic moment. The isotropic part a is the contact term. The axial part b is half of the dipolar principal value of largest size, so an axial tensor has a + 2b along its axis and a − b across it. At g = 2, 28.0 MHz splits a line by 1 mT. Vzz is the electric field gradient's principal value of largest size, and η is |Vxx − Vyy|/|Vzz|. In the methods other than HSE06, b and Vzz are from the principal values whose axes lie nearest to HSE06's. An atom's spin is the net spin, in electrons, of all the space that is nearer to it than to any other atom, so a vacancy's is shared among its neighbours. The parts by angular momentum are those within its PAW sphere, which misses much of a diffuse orbital and can take in some of a neighbour's. Places are in Å from the defect's middle. They and the axes are in the Cartesian frame of the primitive cell below. A small v is a vacancy.", "notes": ["In the search this charge was never the lowest, at any Fermi level in the gap, so it would be seen only out of equilibrium, as after light or irradiation.", "The quadrupole coupling of Al may be somewhat too small, through its PAW file."], "structure_in_HSE06": {"in_words": "One F lies 0.52 Å from a 4-fold site of C, with 1 Si at 1.77 Å and 1 Al at 1.95 Å. One Al lies on a 4-fold site of Si, with 3 C at 1.93 to 1.95 Å and 1 F at 1.95 Å. Those two atoms are 1.95 Å apart.", "atoms_as_element_x_y_z_spin": ["F 0.71 -0.41 -0.54 0.12", "Al -0.71 0.41 0.54 0.02", "Si 0.92 -0.53 -2.29 0.02", "C -0.56 2.20 -0.16 0.00", "C -2.19 -0.61 -0.16 0.00", "C -0.54 0.32 2.48 0.01", "Si 1.00 -2.57 0.64 0.24", "Si 2.73 0.43 0.64 0.24"]}, "spin_on_all_atoms_by_element": {"HSE06": {"Al": 0.02, "C": 0.2, "F": 0.12, "Si": 0.65}, "DD-PBE0": {"Al": 0.02, "C": 0.21, "F": 0.12, "Si": 0.65}, "r²SCAN": {"Al": 0.02, "C": 0.19, "F": 0.12, "Si": 0.67}, "PBEsol": {"Al": 0.03, "C": 0.24, "F": 0.11, "Si": 0.62}, "PBEsol on the mesh": {"Al": 0.02, "C": 0.24, "F": 0.11, "Si": 0.62}}, "isotopes": {"¹⁹F": {"I": "1/2", "γ/2π_MHz/T": 40.078, "natural_abundance_percent": 100.0, "tests_on_radicals": {"with s-like spin": {"all_electron_a_in_HSE06_MHz": 999, "VASP's_error_percent": {"HSE06": -1, "r²SCAN": 7, "PBEsol": 0}}, "with pure p spin": {"all_electron_a_in_HSE06_MHz": 153, "VASP's_error_percent": {"HSE06": 32, "r²SCAN": 205, "PBEsol": 59}}, "VASP's_error_in_b_in_HSE06_percent": 1}}, "²⁷Al": {"I": "5/2", "γ/2π_MHz/T": 11.103, "Q_barn": 0.1466, "natural_abundance_percent": 100.0, "tests_on_radicals": {"with s-like spin": {"all_electron_a_in_HSE06_MHz": 640, "VASP's_error_percent": {"HSE06": -1, "r²SCAN": -5, "PBEsol": 0}}, "with pure p spin": {"all_electron_a_in_HSE06_MHz": -118, "VASP's_error_percent": {"HSE06": 4, "r²SCAN": 11, "PBEsol": -4}}, "VASP's_error_in_b_in_HSE06_percent": 0}}, "²⁹Si": {"I": "1/2", "γ/2π_MHz/T": -8.465, "natural_abundance_percent": 4.6832, "tests_on_radicals": {"with s-like spin": {"all_electron_a_in_HSE06_MHz": -416, "VASP's_error_percent": {"HSE06": 1, "r²SCAN": -5, "PBEsol": 2}}, "with pure p spin": {"all_electron_a_in_HSE06_MHz": -145, "VASP's_error_percent": {"HSE06": 3, "r²SCAN": -15, "PBEsol": 8}}, "VASP's_error_in_b_in_HSE06_percent": -1}}, "¹³C": {"I": "1/2", "γ/2π_MHz/T": 10.708, "natural_abundance_percent": 1.07, "tests_on_radicals": {"with s-like spin": {"all_electron_a_in_HSE06_MHz": 288, "VASP's_error_percent": {"HSE06": 1, "r²SCAN": 9, "PBEsol": 5}}, "with pure p spin": {"all_electron_a_in_HSE06_MHz": 83.2, "VASP's_error_percent": {"HSE06": 5, "r²SCAN": 40, "PBEsol": 19}}, "VASP's_error_in_b_in_HSE06_percent": 3}}}, "about_the_shells": "No symmetry was imposed on the runs. The approximate point group has those of the crystal's operations that keep the nearby atoms within 0.07 Å (0.2 Å in a flexible network, if its bonds match), and the main spins and their couplings within 15%, in HSE06 or on a mesh if one was run. Spins and tensors are averaged over it, since the supercell and its k-point often have less symmetry than the defect. Where they split like nuclei by more than that, the group found is too low. A shell is the nuclei of one element that lie about as far from the defect's middle and whose principal values match within about 5% of the largest, by symmetry or by chance. Its values are their mean, and its place, neighbours and axis are those of one of them. Only the defect's own atoms, those with the most spin and the most strongly coupled are given, and none that lies nearly as close to the defect's image in the next cell. The values are for one frozen structure, whose spin can be gathered on fewer atoms than ESR finds. A real centre that hops or tunnels between like distortions shows their average, and one on another of the host's sites may differ.", "approximate_point_group": "Cs", "shells": [{"nucleus": "¹⁹F", "count": 1, "role": "the defect's own", "place_Å": "0.71 -0.41 -0.54", "from_the_nearest_atom_with_the_most_spin_Å": 2.48, "neighbours": "1 Si at 1.77 Å and 1 Al at 1.95 Å", "spin_on_each_atom": {"HSE06": 0.123, "DD-PBE0": 0.12, "r²SCAN": 0.121, "PBEsol": 0.113, "PBEsol on the mesh": 0.111}, "spin_in_its_sphere_in_HSE06": {"s": 0.016, "p": 0.022}, "isotropic_a_MHz": {"HSE06": 1688, "DD-PBE0": 1659, "r²SCAN": 1654, "PBEsol": 1603, "PBEsol on the mesh": 1530}, "core's_part_of_a_in_HSE06_MHz": -6.64, "axial_b_MHz": {"HSE06": 66.4, "DD-PBE0": 64.3, "r²SCAN": 68.9, "PBEsol": 57.6, "PBEsol on the mesh": 60.2}, "principal_values_in_HSE06_MHz": [1820, 1627, 1615], "axis_of_b_in_HSE06": "0.60 -0.35 0.72"}, {"nucleus": "²⁷Al", "count": 1, "role": "the defect's own", "place_Å": "-0.71 0.41 0.54", "from_the_nearest_atom_with_the_most_spin_Å": 3.43, "neighbours": "3 C at 1.93 to 1.95 Å and 1 F at 1.95 Å", "spin_on_each_atom": {"HSE06": 0.023, "DD-PBE0": 0.024, "r²SCAN": 0.02, "PBEsol": 0.026, "PBEsol on the mesh": 0.024}, "spin_in_its_sphere_in_HSE06": {"s": 0.001, "p": 0.007}, "isotropic_a_MHz": {"PBEsol": 10.3, "PBEsol on the mesh": 5.0}, "axial_b_MHz": {"HSE06": 3.11, "DD-PBE0": 3.23, "r²SCAN": 2.81, "PBEsol": 3.52, "PBEsol on the mesh": 3.39}, "principal_values_in_HSE06_MHz": [12.9, 3.68, 3.38], "axis_of_b_in_HSE06": "0.82 -0.47 -0.33", "quadrupole_coupling_eQVzz/h_MHz": {"HSE06": 27.4, "DD-PBE0": 27.1, "r²SCAN": 26.6, "PBEsol": 26.2, "PBEsol on the mesh": 26.3}, "η_in_HSE06": 0.08}, {"nucleus": "²⁹Si", "count": 2, "role": "the one with the most spin in HSE06", "place_Å": "2.73 0.43 0.64", "neighbours": "3 C at 1.83 to 1.85 Å", "spin_on_each_atom": {"HSE06": 0.238, "DD-PBE0": 0.233, "r²SCAN": 0.248, "PBEsol": 0.212, "PBEsol on the mesh": 0.212}, "spin_in_its_sphere_in_HSE06": {"s": 0.013, "p": 0.098, "d": 0.002}, "isotropic_a_MHz": {"HSE06": -108, "DD-PBE0": -102, "r²SCAN": -153, "PBEsol": -90.1, "PBEsol on the mesh": -89.3}, "axial_b_MHz": {"HSE06": -32.7, "DD-PBE0": -32.4, "r²SCAN": -34.1, "PBEsol": -30.1, "PBEsol on the mesh": -30.3}, "principal_values_in_HSE06_MHz": [-173, -75.4, -74.2], "axis_of_b_in_HSE06": "0.81 0.51 0.29"}, {"nucleus": "²⁹Si", "count": 1, "place_Å": "0.97 -0.56 3.06", "from_the_nearest_atom_with_the_most_spin_Å": 3.15, "neighbours": "4 C at 1.84 to 1.90 Å", "spin_on_each_atom": {"HSE06": 0.019, "DD-PBE0": 0.019, "r²SCAN": 0.018, "PBEsol": 0.019, "PBEsol on the mesh": 0.02}, "spin_in_its_sphere_in_HSE06": {"s": 0.01, "p": 0.003, "d": 0.001}, "isotropic_a_MHz": {"HSE06": -94.4, "DD-PBE0": -93.2, "r²SCAN": -92.3, "PBEsol": -89.9, "PBEsol on the mesh": -97.0}, "axial_b_MHz": {"HSE06": -1.59, "DD-PBE0": -1.6, "r²SCAN": -1.63, "PBEsol": -1.6, "PBEsol on the mesh": -1.45}, "principal_values_in_HSE06_MHz": [-97.6, -93.0, -92.6], "axis_of_b_in_HSE06": "-0.64 0.37 0.68"}, {"nucleus": "²⁹Si", "count": 2, "place_Å": "5.62 0.34 0.52", "from_the_nearest_atom_with_the_most_spin_Å": 2.89, "neighbours": "4 C at 1.87 to 1.91 Å", "spin_on_each_atom": {"HSE06": 0.015, "DD-PBE0": 0.015, "r²SCAN": 0.015, "PBEsol": 0.016, "PBEsol on the mesh": 0.015}, "spin_in_its_sphere_in_HSE06": {"s": 0.003, "p": 0.002, "d": 0.003}, "isotropic_a_MHz": {"PBEsol": -27.4, "PBEsol on the mesh": -17.9}, "axial_b_MHz": {"HSE06": -1.21, "DD-PBE0": -1.16, "r²SCAN": -1.29, "PBEsol": -1.02, "PBEsol on the mesh": -1.05}, "principal_values_in_HSE06_MHz": [-28.8, -25.6, -24.7], "axis_of_b_in_HSE06": "0.52 0.68 0.51"}, {"nucleus": "²⁹Si", "count": 1, "place_Å": "4.06 -2.34 0.53", "from_the_nearest_atom_with_the_most_spin_Å": 3.08, "neighbours": "4 C at 1.87 to 1.89 Å", "spin_on_each_atom": {"HSE06": 0.01, "DD-PBE0": 0.01, "r²SCAN": 0.009, "PBEsol": 0.01, "PBEsol on the mesh": 0.011}, "spin_in_its_sphere_in_HSE06": {"s": 0.003, "p": 0.001, "d": 0.001}, "isotropic_a_MHz": {"HSE06": -25.6, "DD-PBE0": -25.5, "r²SCAN": -26.9, "PBEsol": -25.7, "PBEsol on the mesh": -22.9}, "axial_b_MHz": {"HSE06": -0.7, "DD-PBE0": -0.67, "r²SCAN": -0.76, "PBEsol": -0.56, "PBEsol on the mesh": -0.68}, "principal_values_in_HSE06_MHz": [-27.0, -25.2, -24.6], "axis_of_b_in_HSE06": "0.67 -0.39 0.63"}, {"nucleus": "²⁹Si", "count": 2, "place_Å": "-0.57 -5.01 0.52", "from_the_nearest_atom_with_the_most_spin_Å": 2.91, "neighbours": "4 C at 1.88 to 1.92 Å", "spin_on_each_atom": {"HSE06": 0.01, "DD-PBE0": 0.011, "r²SCAN": 0.01, "PBEsol": 0.011, "PBEsol on the mesh": 0.012}, "spin_in_its_sphere_in_HSE06": {"s": 0.002, "p": 0.002, "d": 0.002}, "isotropic_a_MHz": {"HSE06": -18.9, "DD-PBE0": -19.1, "r²SCAN": -19.9, "PBEsol": -19.5, "PBEsol on the mesh": -16.4}, "axial_b_MHz": {"HSE06": -0.86, "DD-PBE0": -0.86, "r²SCAN": -0.9, "PBEsol": -0.82, "PBEsol on the mesh": -0.83}, "principal_values_in_HSE06_MHz": [-20.6, -18.2, -17.9], "axis_of_b_in_HSE06": "-0.35 0.83 -0.44"}, {"nucleus": "¹³C", "count": 2, "place_Å": "2.53 0.34 2.46", "from_the_nearest_atom_with_the_most_spin_Å": 1.83, "neighbours": "4 Si at 1.83 to 1.90 Å", "spin_on_each_atom": {"HSE06": 0.028, "DD-PBE0": 0.028, "r²SCAN": 0.025, "PBEsol": 0.029, "PBEsol on the mesh": 0.027}, "spin_in_its_sphere_in_HSE06": {"s": 0.001, "p": 0.008}, "isotropic_a_MHz": {"HSE06": 6.8, "DD-PBE0": 6.19, "r²SCAN": 10.1, "PBEsol": 4.55, "PBEsol on the mesh": 3.79}, "core's_part_of_a_in_HSE06_MHz": -1.68, "axial_b_MHz": {"HSE06": 2.56, "DD-PBE0": 2.56, "r²SCAN": 2.6, "PBEsol": 2.52, "PBEsol on the mesh": 2.36}, "principal_values_in_HSE06_MHz": [11.9, 4.41, 4.07], "axis_of_b_in_HSE06": "0.51 0.28 0.81"}], "agreement_between_methods": {"about": "Each is against HSE06. The overlap is 1 − Σ|s − s′|/Σ(|s| + |s′|) over all atoms, and is 1 where their spins are the same. The counts and the mean are over the shells above that have a principal value of 5 MHz or more in HSE06, and the mean is of the changes' sizes, in the principal value whose axis lies nearest to that of HSE06's largest.", "DD-PBE0": {"overlap_of_the_atoms'_spins": 0.99, "shells_with_the_same_sign_of_a": "8 of 8", "same_strongest_shell": true, "mean_change_in_the_largest_principal_value_percent": 3}, "r²SCAN": {"overlap_of_the_atoms'_spins": 0.98, "shells_with_the_same_sign_of_a": "8 of 8", "same_strongest_shell": true, "mean_change_in_the_largest_principal_value_percent": 11}, "PBEsol": {"overlap_of_the_atoms'_spins": 0.94, "shells_with_the_same_sign_of_a": "8 of 8", "same_strongest_shell": true, "mean_change_in_the_largest_principal_value_percent": 10}}, "host_crystal": {"space_group": "P6_3mc", "primitive_cell_Å": ["3.0779 0.0000 0.0000", "-1.5390 2.6655 0.0000", "0.0000 0.0000 10.0772"], "supercell_matrix": [[0, 4, 0], [2, -1, -1], [-5, -2, 0]], "nearest_image_Å": 12.3}, "run_times": ["a rough start in PBEsol or PBEsol+U, an HSE06 relaxation, and the couplings in HSE06 and then in the three other methods, and in PBEsol on a mesh, in VASP (160 atoms): 3,395 s on 16 vCPUs (AMD EPYC)."]}